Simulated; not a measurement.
{"series": "Knocking the modifier's own atom off bare W(110), along the normal (12 in the cell, or 14.2 per nm²)", "what_changes": "the modifier, and with it the site", "about": "These values are gathered from the members' own records, and the series may have further members that aren't given here. A pair of members is compared in the methods that have both. The methods disagree on it if two put it in opposite orders, each by more than any stated margin, and it's otherwise too close to tell if one is within that margin. Signs are counted likewise. A percentage is null where the mean size is within the margin. Agreement between methods doesn't show that they're right.", "quantities": [{"quantity": "the least kick that takes it off, in eV", "methods_and_checks": ["Molecular dynamics in r²SCAN in VASP, on few k-points, with each threshold found to within 3%. Where surfaces are compared, each has one site, chosen for its few bonds to the host, and beside a foreign atom if any is. It needn't be the easiest site. A group's atoms all get the same velocity, and the threshold for a recoil of just one of them could be quite different. A sample was searched again in other functionals. Three thresholds in r²SCAN were checked against electron-beam damage. A threshold's largest part is the energy to free an atom, which was checked by 24 elements' cohesive energies, without zero-point or spin–orbit terms. In r²SCAN those are a mean of 0.36 eV (6%) off, and the differences between elements 0.51 eV (25%), of which 94% have the right sign. The three thresholds meet the marks that were set beforehand, but those differences miss theirs, of 20%, so a comparison between elemental solids is rough."], "members": [{"member": "added Cl: Cl from atom 71, with 1 bond to W", "r²SCAN": 4.52}, {"member": "added F: F from atom 60, with 2 bonds to W", "r²SCAN": 5.42}, {"member": "added H: H from atom 33, with 3 bonds to W", "r²SCAN": 3.21}, {"member": "added O: O from atom 60, with 3 bonds to W", "r²SCAN": 7.03}]}, {"quantity": "the frozen removal energy, in eV", "methods_and_checks": ["In VASP, on few k-points. The energy to take the kicked atoms far away with every atom frozen, theirs and the slab's, as single points on the r²SCAN structure. The slab and the free atoms are each neutral, and each the lowest that a few starting spins led to. The other methods start from r²SCAN's electronic states, and only rVV10 has long-range dispersion. Nothing relaxes, so it's more than a desorption energy. It can't be measured."], "members": [{"member": "added Cl: Cl from atom 71, with 1 bond to W", "r²SCAN": 4.0, "r²SCAN+rVV10": 4.1, "PBEsol": 4.46, "RPBE": 3.79}, {"member": "added F: F from atom 60, with 2 bonds to W", "r²SCAN": 5.31, "r²SCAN+rVV10": 5.41, "PBEsol": 5.59, "RPBE": 4.79}, {"member": "added H: H from atom 33, with 3 bonds to W", "r²SCAN": 3.13, "r²SCAN+rVV10": 3.17, "PBEsol": 3.24, "RPBE": 2.88}, {"member": "added O: O from atom 60, with 3 bonds to W", "r²SCAN": 6.76, "r²SCAN+rVV10": 6.89, "PBEsol": 7.36, "RPBE": 6.24}], "agreement": {"margin": 0.1, "all methods": {"on_each_member's_sign": {"agree": 4, "disagree": 0}, "on_each_pair's_order": {"agree": 6, "disagree": 0}}, "r²SCAN+rVV10 against r²SCAN": {"on_each_member's_sign": {"agree": 4, "disagree": 0}, "on_each_pair's_order": {"agree": 6, "disagree": 0}, "mean_difference": 0.0925, "mean_absolute_difference_as_percent_of_the_mean_size": 1.9, "mean_absolute_difference_in_changes_between_members_as_percent_of_their_mean_size": 2.2}, "PBEsol against r²SCAN": {"on_each_member's_sign": {"agree": 4, "disagree": 0}, "on_each_pair's_order": {"agree": 6, "disagree": 0}, "mean_difference": 0.363, "mean_absolute_difference_as_percent_of_the_mean_size": 7.6, "mean_absolute_difference_in_changes_between_members_as_percent_of_their_mean_size": 13.5}, "RPBE against r²SCAN": {"on_each_member's_sign": {"agree": 4, "disagree": 0}, "on_each_pair's_order": {"agree": 6, "disagree": 0}, "mean_difference": -0.375, "mean_absolute_difference_as_percent_of_the_mean_size": 7.8, "mean_absolute_difference_in_changes_between_members_as_percent_of_their_mean_size": 9.8}}}]}